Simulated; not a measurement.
{"formula": "K2NiCr2Se6", "space_group": "C2/m", "property": "altermagnetism and spin splitting", "method": {"name": "r²SCAN", "program": "dft", "known_error": "Its classing of a given order agreed with a second analysis for all 137 antiferromagnets in our tests, so it is as sure as the calculated order and structure."}, "notes": ["These values belong to the calculated collinear order, which may well not be the real one, and another order would have others.", "In the calculated order, spins are opposed in all of the Cr–Cr pairs at 3.65 Å and in none at 3.69 Å. The real crystal's pattern can be another.", "The remaining notes are on the crystal's structure and ground state.", "r²SCAN can choose the wrong magnetic order, or give one to a crystal that really has none."], "caution": "The crystal's structure or ground state is in some doubt; see the notes after the results.", "structure": {"cell": {"a": 6.388, "b": 10.992, "c": 7.941, "beta": 105.84}, "sites": [["K", "4g", 0, 0.1714, 0], ["Ni", "2c", 0, 0, 0.5], ["Cr", "4h", 0, 0.3338, 0.5], ["Se", "4i", 0.2596, 0, 0.3238], ["Se", "8j", 0.2202, 0.1596, 0.6728]], "relaxed_in": "r²SCAN", "starting_structure": "a calculated one from the Alexandria database"}, "values": {"is_altermagnet": false, "largest_spin_moment_within_a_sphere_μB": 2.87}, "ground_state": {"method": "r²SCAN", "program": "dft", "energy_above_hull_meV_per_atom": 25, "magnetic_order": "antiferromagnetic"}, "notes_on_the_results": {"notes": ["It isn't an altermagnet, since a translation takes one spin's atoms to the other's, which makes the two spins' bands the same at every k-point. None of the orders that were searched is one.", "The remaining notes are on the crystal's structure and ground state.", "Without a U, the gap in r²SCAN of a compound with moments on an open d shell can be several times too narrow."]}}